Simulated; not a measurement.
{"formula": "NiCrF6", "space_group": "R-3", "property": "relaxed structure and formation energy", "method": {"name": "r²SCAN+U (U = 2.4 eV on Ni and 1 eV on Cr)", "program": "dft", "known_error": "On oxides and halides with a U in our tests, it missed measured formation enthalpies by 0.03 eV per atom and volumes by 1% on average. Its competing phases and elements may have used any of our builds. Put on one zero, their energies agreed within 0.13 meV per atom in nine of ten, but about one magnetic run in fifty ended in another state."}, "notes": ["A learned potential took the relaxation's first steps, and DFT finished it. No distortion of lower symmetry was looked for, except any that an order of spins or orbitals brings, so the crystal may be unstable against one.", "The hull is built from a list of measured and predicted phases of these elements, in the same method. Most of those were relaxed by a learned potential and then loosely by DFT, which in a few left the potential's cell as it was.", "The energies of the metals with a U, and of O₂, F₂ and Cl₂, each have a shift that is fitted to measured formation enthalpies.", "In our tests on fluorides of Cr and Co, the method favoured the metal's higher valence by about 0.2 eV per metal atom, which bears on the energy above the hull.", "The formation energy is relative to Ni's fitted energy, Cr's fitted energy and F₂'s fitted energy.", "Our list of phases has no other structure of this formula, so none was compared.", "The relaxed crystal is itself among the listed phases, one from the Materials Project.", "In our tests on five chlorides and bromides, the gap in r²SCAN with a U was up to 1.5 eV too narrow. We have tested no fluoride, whose gap may be several eV too narrow.", "r²SCAN+U can choose the wrong magnetic order, or give one to a crystal that really has none."], "caution": "Some of these results are doubtful; see the notes after them.", "values": {"formation_energy_eV_per_atom": -2.526, "energy_above_hull_meV_per_atom": 0, "band_gap_eV": 1.06, "gap_is_direct": false, "least_direct_gap_eV": 1.12, "density_g_per_cm3": 3.99, "volume_Å3_per_atom": 11.69, "magnetic_order": "ferrimagnetic", "kind_of_order_is_decided_in_this_method": true, "net_moment_μB_per_formula_unit": 0.0, "dimensions_of_bonding": 3, "is_polar": false, "nearest_neighbours_Å": {"Cr–F": 1.83, "Ni–F": 1.99}, "neighbours": {"Ni": "6 F at 1.99 Å [NiF₆ octahedron]", "Cr": "6 F at 1.83 Å [CrF₆ octahedron]", "F": "1 Cr at 1.83 Å and 1 Ni at 1.99 Å (Cr–F–Ni 141°)"}, "shortest_distances_of_other_pairs_Å": {"Ni–Cr": 3.61}, "lowest_mixture_of_other_formulas": [{"formula": "CrF4", "space_group": "C2/c", "share_of_atoms": 0.625, "formation_energy_eV_per_atom": -2.607, "structure_is_from": "the Materials Project"}, {"formula": "NiF2", "space_group": "P4_2/mnm", "share_of_atoms": 0.375, "formation_energy_eV_per_atom": -2.309, "structure_is_from": "the Materials Project"}], "energy_above_that_mixture_meV_per_atom": -31}, "structure": {"cell": {"a": 4.943, "c": 13.256}, "sites": [["Ni", "3a", 0, 0, 0], ["Cr", "3b", 0, 0, 0.5], ["F", "18f", 0.0176, 0.3814, 0.2466]], "relaxed_in": "r²SCAN+U (U = 2.4 eV on Ni and 1 eV on Cr)", "before_relaxation": {"source": "a calculated one from the Materials Project", "space_group": "R-3", "cell": {"a": 4.878, "c": 13.122}, "sites": [["Ni", "3a", 0, 0, 0], ["Cr", "3b", 0, 0, 0.5], ["F", "18f", 0.0109, 0.3714, 0.2474]]}}, "notes_on_the_results": {"notes": ["Through its 6 F, Ni shares corners with 6 Cr. Through its 6 F, Cr shares corners with 6 Ni.", "Occupations of the d shells' natural orbitals, out of 1 for each spin, with U = 1 eV on Cr and 2.4 eV on Ni: Ni, majority 1.00 × 3, 0.99 × 2 and minority 0.99 × 3, 0.10 × 2; Cr, majority 0.96 × 2, 0.32 × 2, 0.30 and minority 0.28 × 2, 0.19, 0.14 × 2.", "The electrons with a U may settle in several states, and this is the lowest that a search found in this cell.", "The band gap is indirect, from the zone-boundary point k = (0, 0.5, 1) to the zone-boundary point k = (0, 0, 1.5). Both edges of the gap belong to the spin of the negative moments. The least direct gap within one spin lies at a point near k = (0.13, 0.05, 0.3). Here k is in the reciprocal axes of the conventional cell."]}, "run_times": {"relaxation_and_ground_state": ["r²SCAN+U single point, 12 runs: from 6 s (8 atoms, 5×5×5 k-mesh, spin-polarised, light settings) to 22 s (8 atoms, 432 k-points, spin-polarised) on 4 vCPUs (AMD EPYC), summing to 2.2 min.", "r²SCAN+U single point, 5 runs (spin-polarised, light settings): from 9 s (16 atoms, 64 k-points) to 20 s (32 atoms, 32 k-points) on 16 vCPUs (AMD EPYC), summing to 66 s.", "r²SCAN+U search for the lowest filling of the orbitals, 2 runs (8 atoms, 3×3×3 k-mesh, spin-polarised, light settings): 6 to 23 s each on 4 vCPUs (AMD EPYC).", "r²SCAN+U relaxation (8 atoms, 98 k-points, spin-polarised, 7 steps): 14 s on 4 vCPUs (AMD EPYC).", "r²SCAN+U relaxation (8 atoms, 6×6×6 k-mesh, spin-polarised, 2 steps): 7 s on 16 vCPUs (AMD EPYC).", "r²SCAN+U single point with band energies, 2 runs (8 atoms, 432 k-points, spin-polarised): 9 s (bands at 62 k-points) and 11 s (bands at 147 k-points) on 16 vCPUs (AMD EPYC).", "Together these used 37 vCPU-minutes."]}}